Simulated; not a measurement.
{"formula": "K3RuCl6", "space_group": "P2_1/c", "property": "electric field gradients and quadrupole couplings", "method": {"name": "r²SCAN+rVV10", "program": "dft", "known_error": "In our tests on 74 crystals, none a known magnet or with a U, 83 quadrupole couplings lay typically 10% from the measured ones, but small ones can be far off, and in four salts with nearly degenerate d orbitals Fe's Mössbauer splittings were mostly 1.6 to 3 times too large."}, "notes": ["The gradients are for atoms at rest. Vzz is the tensor's principal value of largest size. A coupling is the size of eQVzz/h, for the isotope's tabulated quadrupole moment Q (Stone, IAEA, INDC(NDS)-0833, 2021). A site's number counts its element's sites in the structure's order.", "The gradients are those of the magnetic state, whose order, uneven filling of the orbitals or slight distortion can give a site a gradient or an asymmetry that the structure's symmetry forbids. Where it makes a site's atoms differ, the largest is given. An NQR line leaves out the hyperfine field of that order, which would split it.", "The remaining notes are on the crystal's structure and ground state.", "Without a U, the gap in r²SCAN+rVV10 of a compound with moments on an open d shell can be several times too narrow.", "r²SCAN+rVV10 can choose the wrong magnetic order, or give one to a crystal that really has none."], "caution": "The crystal's structure or ground state is in some doubt; see the notes after the results.", "structure": {"cell": {"a": 6.931, "b": 7.565, "c": 12.336, "beta": 123.46}, "sites": [["K", "2a", 0, 0, 0], ["K", "4e", 0.2884, 0.0865, 0.7565], ["Ru", "2d", 0.5, 0, 0.5], ["Cl", "4e", 0.1807, 0.0237, 0.2814], ["Cl", "4e", 0.2657, 0.6612, 0.0514], ["Cl", "4e", 0.4009, 0.2262, 0.0528]], "relaxed_in": "r²SCAN+rVV10", "starting_structure": "a calculated one from the Alexandria database"}, "values": {"sites": {"K1": {"Vzz_1e21_V_per_m2": 0.5, "asymmetry": 0.66, "isotope": "39K", "quadrupole_coupling_size_MHz": 0.725, "highest_NQR_line_MHz": 0.388}, "K2": {"Vzz_1e21_V_per_m2": -1.21, "asymmetry": 0.35, "isotope": "39K", "quadrupole_coupling_size_MHz": 1.76, "highest_NQR_line_MHz": 0.899}, "Ru": {"Vzz_1e21_V_per_m2": 18.0, "asymmetry": 0.24, "isotope": "101Ru", "quadrupole_coupling_size_MHz": 201, "highest_NQR_line_MHz": 59.5}, "Cl1": {"Vzz_1e21_V_per_m2": 15.1, "asymmetry": 0.22, "Vzz_axis": "towards a neighbouring Ru", "isotope": "35Cl", "quadrupole_coupling_size_MHz": 29.8, "highest_NQR_line_MHz": 15.0}, "Cl2": {"Vzz_1e21_V_per_m2": 15.0, "asymmetry": 0.18, "Vzz_axis": "towards a neighbouring Ru", "isotope": "35Cl", "quadrupole_coupling_size_MHz": 29.6, "highest_NQR_line_MHz": 14.9}, "Cl3": {"Vzz_1e21_V_per_m2": 15.3, "asymmetry": 0.05, "Vzz_axis": "towards a neighbouring Ru", "isotope": "35Cl", "quadrupole_coupling_size_MHz": 30.1, "highest_NQR_line_MHz": 15.1}}}, "ground_state": {"method": "r²SCAN+rVV10", "program": "dft", "energy_above_hull_meV_per_atom": 23, "magnetic_order": "ferromagnetic", "kind_of_order_is_decided_in_this_method": false}, "notes_on_the_results": {"notes": ["By Löwdin's projections, Cl1's p orbital along the axis of Vzz holds 1.68 electrons, and the two across it 1.94 each on average; Cl2's p orbital along the axis of Vzz holds 1.68 electrons, and the two across it 1.95 each on average; Cl3's p orbital along the axis of Vzz holds 1.68 electrons, and the two across it 1.95 each on average. These counts move charge from anions to cations, so they compare only between sites with like neighbours, and to about 0.03 electron. In our tests such counts followed large changes of a gradient, but not always those of about 10%.", "The remaining notes are on the crystal's structure and ground state.", "The magnetic order is undecided, since the lowest states are too close to rank with confidence.", "The gap depends on the order: in r²SCAN+rVV10 and on the same k-points, another state, with opposed spins and no net moment, has a gap that is 0.07 eV wider.", "The ground state leaves out spin–orbit coupling, which is strong on Ru, and can change or remove the moments, and with them the order and any gap."]}, "run_times": {"this_property": ["r²SCAN+rVV10 single point with electric field gradients (20 atoms, 80 k-points, spin-polarised): 3.1 min on 16 vCPUs (Intel Xeon).", "r²SCAN+rVV10 single point (20 atoms, 80 k-points, spin-polarised): 2.1 min on 16 vCPUs (Intel Xeon).", "Together these used 84 vCPU-minutes."]}}